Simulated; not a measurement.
{"formula": "BiCuPtS3", "space_group": "P2_12_12_1", "property": "electronic permittivity and Born charges", "method": {"name": "HSE06 perturbation theory, with the ions held, on the structure from r²SCAN", "program": "dft", "known_error": "In our tests of HSE06 on 19 crystals without moments, the electronic permittivity was typically 2% from the measured one, and at worst 35% too low."}, "notes": ["The structure's stability wasn't tested in HSE06.", "The remaining notes are on the crystal's structure and ground state.", "The ground state's band edges weren't searched for again with spin–orbit coupling, so its gap with that may be too wide. The ground state's two gaps alone don't show whether spin–orbit coupling has inverted the bands.", "r²SCAN puts Cu's and Ag's filled d levels too high, so such a compound's gap is typically 0.6 to 1.1 eV too narrow, and can close.", "With spin–orbit coupling a gap in r²SCAN is usually too narrow, unless the bands are inverted, so it needn't be nearer the real one than the gap without."], "caution": "Some of these results are doubtful; see the notes after them.", "structure": {"cell": {"a": 4.951, "b": 7.755, "c": 12.642}, "sites": [["Bi", "4a", 0.0901, 0.1191, 0.1307], ["Cu", "4a", 0.0226, 0.119, 0.4389], ["Pt", "4a", 0.0049, 0.6324, 0.7496], ["S", "4a", 0.2342, 0.6357, 0.9127], ["S", "4a", 0.2392, 0.1266, 0.9109], ["S", "4a", 0.2379, 0.3809, 0.704]], "relaxed_in": "r²SCAN", "starting_structure": "a calculated one from the Materials Project"}, "values": {"electronic_permittivity": null, "refractive_index": null, "principal_refractive_indices": null, "birefringence": null, "reflectance_below_the_gap": null, "electronic_polarisability_Å3_per_formula_unit": null, "electronic_permittivity_tensor": null, "born_charges_e": null}, "ground_state": {"method": "r²SCAN", "program": "dft", "energy_above_hull_meV_per_atom": 0, "magnetic_order": "none"}, "notes_on_the_results": {"notes": ["Those differ slightly, which adds to the error of any difference between the runs, and can by itself fail a check.", "The numbers that follow are only as calculated, and are too unsure to count as results. The response to a field didn't converge with the k-points of our usual mesh, and no finer one was run.", "Electronic permittivity ε∞, with the ions held: 11.94 along a, 13.25 along b and 12.71 along c, with a mean of 12.63. Well below the gap and above the vibrations, the mean gives a refractive index of 3.554, and the birefringence is 0.184.", "Born charges in e, as means over directions: Bi +4.56 (principal values +3.64, +4.53 and +5.50), Cu +0.68 (principal values +0.46, +0.68 and +0.89), Pt −0.63 (principal values −3.26, −0.08 and +1.45), S1 −1.43 (principal values −2.07, −1.35 and −0.85), S2 −2.17 (principal values −3.31, −2.17 and −1.02), S3 −1.01 (principal values −1.56, −1.26 and −0.21).", "Where the gap without exact exchange is narrow or closed, as it is here, HSE06's electronic permittivity can be far off.", "Spin–orbit coupling may invert the bands, and these values, which leave it out, could then be far off."]}, "run_times": {"this_property": ["HSE06 single point (24 atoms, 24 k-points): 62 s on 16 vCPUs (AMD EPYC).", "HSE06 DFPT permittivity and Born charges with their ground state (24 atoms, 24 k-points): 44 min on 32 vCPUs (AMD EPYC).", "r²SCAN DFPT permittivity and Born charges with their ground state (24 atoms, 24 k-points): 4.5 min on 16 vCPUs (AMD EPYC).", "r²SCAN DFPT permittivity and Born charges with their ground state (24 atoms, 96 k-points, 288-point k-mesh for the density and further k-points of its own for the field's response): 5.6 min on 16 vCPUs (AMD EPYC).", "Together these used 26 vCPU-hours."]}}